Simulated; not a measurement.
{"material": "amorphous Si₈₅Ca₁₅ oxide", "nominal_atomic_percent": {"Ca": 5.26, "O": 64.91, "Si": 29.82}, "how_its_cells_were_made": "The learned potential PET-MAD-S 1.6 cooled 6 melts of about 101 atoms (starting temperature 4000 to 4400 K) at 88 to 97 K/ps, with its pressure corrected to DFT's, to 45% of their starting temperature, and then to 300 K in a few ps. VASP, in r²SCAN+rVV10 without spin, then relaxed each glass's atoms and volume at 0 K. Springs kept the hot anions from pairing. So fast a quench leaves more disorder than a real glass has, and the composition may really crystallise or unmix.", "cell": "Number 4 of 6. One cell's values scatter about the glass's.", "atoms_in_the_cell": {"Ca": 5, "O": 65, "Si": 30}, "structure": {"method": "A learned potential's quench, last relaxed in r²SCAN+rVV10 by our DFT code.", "cubic_cell_side_angstrom": 11.347, "positions_angstrom": {"Ca": [[9.91, 8.04, 4.53], [6.39, 6.83, 2.07], [6.51, 9.0, 4.88], [5.77, 6.58, 8.42], [2.57, 3.57, 4.61]], "O": [[5.48, 1.27, 3.38], [9.67, 9.72, 2.5], [3.55, 0.43, 7.85], [7.01, 5.32, 5.43], [7.58, 8.71, 0.9], [0.78, 7.22, 3.51], [8.03, 7.85, 3.26], [6.86, 7.46, 10.05], [6.18, 1.04, 9.72], [1.3, 8.32, 10.84], [6.69, 4.3, 1.7], [2.32, 10.95, 5.7], [4.36, 2.6, 1.55], [5.59, 0.45, 0.86], [5.0, 4.27, 3.5], [1.33, 4.0, 8.38], [10.64, 2.57, 3.85], [8.92, 3.76, 6.59], [8.6, 10.0, 5.3], [8.44, 9.64, 9.96], [3.31, 9.16, 0.95], [1.86, 2.09, 6.67], [4.11, 1.51, 5.52], [8.97, 1.05, 6.45], [8.81, 2.68, 1.81], [5.19, 7.7, 6.49], [0.07, 10.63, 7.0], [2.19, 6.82, 1.43], [5.87, 9.86, 10.47], [9.54, 6.08, 5.38], [10.34, 6.99, 10.78], [10.8, 2.32, 7.78], [2.82, 9.13, 3.54], [8.87, 5.04, 0.53], [11.18, 4.51, 10.6], [4.47, 5.22, 5.72], [1.65, 1.58, 9.24], [11.06, 8.67, 8.8], [0.76, 8.96, 5.2], [0.97, 6.39, 9.15], [7.4, 3.06, 10.93], [8.5, 3.92, 4.01], [11.03, 0.76, 2.11], [11.32, 0.07, 4.53], [2.82, 7.19, 5.28], [5.18, 7.16, 3.93], [1.81, 1.79, 3.68], [4.89, 5.0, 9.61], [6.57, 0.3, 5.58], [8.42, 1.17, 3.95], [3.71, 7.07, 10.71], [6.12, 2.94, 5.4], [3.37, 0.07, 2.22], [8.26, 2.29, 8.61], [1.01, 9.96, 1.97], [11.12, 5.73, 1.64], [6.91, 10.17, 3.0], [3.74, 0.16, 10.39], [10.45, 10.38, 0.19], [10.41, 11.21, 9.17], [2.44, 4.75, 10.69], [8.58, 0.79, 10.79], [4.48, 5.19, 0.98], [1.86, 4.83, 3.12], [1.67, 10.38, 9.1]], "Si": [[8.04, 9.25, 2.41], [4.66, 1.04, 2.02], [0.15, 10.21, 8.54], [5.63, 1.46, 4.96], [9.09, 2.55, 3.42], [2.67, 0.3, 9.21], [8.24, 0.2, 5.27], [8.0, 3.73, 0.9], [3.93, 5.43, 10.76], [1.87, 8.1, 4.35], [5.35, 0.01, 10.67], [10.86, 10.55, 1.73], [0.21, 7.61, 9.89], [2.62, 7.85, 0.29], [8.62, 4.82, 5.38], [0.32, 1.35, 3.51], [5.73, 4.45, 4.99], [0.77, 10.54, 5.58], [2.62, 9.99, 2.16], [7.6, 1.79, 9.97], [9.43, 10.83, 10.38], [9.24, 2.36, 7.33], [2.96, 0.89, 6.43], [1.01, 2.47, 8.04], [10.38, 5.55, 0.23], [1.16, 4.88, 9.72], [7.18, 8.87, 10.65], [5.08, 4.0, 1.89], [4.44, 6.89, 5.34], [1.17, 6.03, 2.42]]}}, "density": {"method": "The volume that VASP's r²SCAN+rVV10 gave after the learned potential's quench.", "known_error": "It was 4% from the measured density (root mean square) in 45 oxide glasses and dense films.", "g_per_cm3": 2.37}, "thermal_conductivity": {"method": "Calculated by the harmonic theory of Allen and Feldman, in r²SCAN+rVV10 without spin, by our plane-wave PAW DFT code. That relaxed the cell's atoms again at its volume, to 0.003 eV/Å, and found its force constants by perturbation theory, at 500 eV and Γ. They were interpolated to 4×4×4 wavevectors, with the long-ranged forces of the Born charges. A mode's diffusivity sums its couplings to the others by the heat flux, and we gave that sum's delta function a Gaussian's standard deviation of 1.4 meV, which is four spacings of the lower half of the modes. The modes have Bose–Einstein statistics, and the structure is frozen at every temperature. Anharmonicity, the long free paths of sound waves, any electrons' heat and a film's interfaces are left out.", "known_error": "It usually reads low, and it failed its check on films. For about 55 bulk oxide glasses at room temperature, it gave a median 0.8 of the measured value, and 0.65 to 1.1 for eight in ten. About a quarter of those were measured as diffusivities, which we multiplied by our own heat capacities. For 19 oxide and nitride films the median was 0.8 too, but that range was 0.5 to 1.6, and it predicted the changes between one laboratory's films no better than assuming none. In–Zn and In–Ga–Zn oxides read 0.45 to 0.75, and no oxide of Hf or Zr could be checked. Other temperatures are nearly unchecked, and the cold values can be much lower still, as Si₃N₄'s was at 100 K.", "cautions": ["Some of these results are doubtful; see the notes after them."], "at_300_k_w_per_m_k": 0.841, "along_x_y_and_z_at_300_k_w_per_m_k": [0.884, 0.775, 0.866], "by_temperature_w_per_m_k": {"100 K": 0.439, "150 K": 0.595, "200 K": 0.703, "250 K": 0.782, "300 K": 0.841, "400 K": 0.925, "500 K": 0.978, "600 K": 1.01}, "notes_on_the_results": {"cautions": ["In this cell, some interpolated modes away from Γ are imaginary, and are left out."]}}, "dielectric_response": {"method": "Perturbation theory in r²SCAN+rVV10 by our DFT code, on a shifted 2×2×2 mesh, with the ions' part from the harmonic modes at Γ. One soft mode can dominate that part in a cell.", "known_error": "These weren't themselves checked against measurements. In 356 oxide cells both constants were a median 2% above those of a method in VASP, whose static constant erred by about 25% against measured oxides. That one was 1.6 to 1.8 times too high for five of nine films with much La or Zr, and only 0.4 to 0.6 of the four highest measured constants, those of Nb₂O₅, SrTa₂O₆, LaLuO₃ and a bismuth borate.", "electronic_dielectric_constant": 2.28, "static_dielectric_constant": 9.09, "mean_born_charges_e": {"Ca": 2.31, "O": -1.65, "Si": 3.18}}, "run_times": ["r²SCAN+rVV10 relaxation, perturbation theory with a field and Allen–Feldman sums in our DFT code (100 atoms): 423 s on 16 vCPUs (AMD EPYC)."]}